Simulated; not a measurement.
{"formula": "BiAlTeCl4", "space_group": "I-4", "property": "Pockels effect", "method": {"name": "r²SCAN perturbation theory for χ⁽²⁾, the Raman tensors and the Born charges, and r²SCAN+rVV10 finite displacements for the vibrations at Γ, in a clamped cell at 0 K and at low optical frequency", "program": "The DFT code, with our own scripts for combining those by Veithen, Gonze and Ghosez's formula", "known_error": "In our tests on ten bulk crystals with gaps over 1.5 eV in r²SCAN, a main entry was typically 16% from the measured one and 0.6 to 1.3 times it, but three or four times off against films of AlN and GaN, and other entries were rougher."}, "notes": ["r is in Voigt's notation, with x, y and z along a, b and c. Symmetry gives the entries that aren't listed, and all change sign in the inverted crystal.", "Each largest value is over all polarisations of the light and directions of the field. The field's sense, which isn't given, is the one that makes r positive, and its parts' signs follow that.", "A field E changes the refractive index n by −n³rE/2.", "If spin–orbit coupling, which this response leaves out, makes the real gap narrower than r²SCAN's is without it, the electrons' response is probably larger.", "The tests that give the known error had no compound of Bi.", "The remaining notes are on the crystal's structure and ground state.", "Without spin–orbit coupling, the gap in r²SCAN+rVV10 of a compound of Pb, Bi or Po can be far wider than the real one, as it is in PbTe and Bi₂Te₃.", "With spin–orbit coupling a gap in r²SCAN+rVV10 is usually too narrow, so it needn't be nearer the real one than the gap without."], "values": {"largest_r_pm_per_V": 4.6, "largest_n3r_pm_per_V": 36.3, "largest_n3r_over_the_permittivity_along_the_field_pm_per_V": 4.03, "of_the_largest_r": {"light_polarised": "at θ = 62° from z and φ = 8° from x", "field": "at θ = 41° from z and φ = −35° from x", "electrons_part_pm_per_V": 0.5, "ions_part_pm_per_V": 4.1, "clamped_permittivity_along_the_field": 9.01, "vibrations_that_give_most": [{"frequency_cm-1": 62, "part_pm_per_V": 0.74, "kinetic_energy": "64% on Cl and 23% on Bi"}, {"frequency_cm-1": 65, "part_pm_per_V": 0.56, "kinetic_energy": "55% on Bi, 28% on Cl and 15% on Te"}]}, "r_pm_per_V": {"r13": 4.24, "r51": 3.29, "r41": -1.65, "r63": 1.24}, "electrons_parts_pm_per_V": {"r13": 0.48, "r51": 0.49, "r41": 0.12, "r63": 0.12}, "ions_parts_pm_per_V": {"r13": 3.76, "r51": 2.8, "r41": -1.77, "r63": 1.12}, "refractive_indices_for_light_polarised": {"across c": 1.993, "along c": 1.976}}, "structure": {"cell": {"a": 12.208, "c": 11.465}, "sites": [["Bi", "8g", 0.0581, 0.1652, 0.1242], ["Al", "8g", 0.0728, 0.2997, 0.4576], ["Te", "8g", 0.0556, 0.1585, 0.8612], ["Cl", "8g", 0.0487, 0.1366, 0.3877], ["Cl", "8g", 0.0781, 0.6326, 0.5142], ["Cl", "8g", 0.112, 0.6477, 0.1848], ["Cl", "8g", 0.1845, 0.2947, 0.6028]], "relaxed_in": "r²SCAN+rVV10", "starting_structure": "a measured one from the Crystallography Open Database"}, "ground_state": {"method": "r²SCAN+rVV10", "program": "dft", "energy_above_hull_meV_per_atom": 10, "magnetic_order": "none"}, "notes_on_the_results": {"notes": ["The electrons' response keeps r²SCAN's own gap, which is about 2.5 eV on its k-mesh, though a mesh can miss the band edges. The cell is clamped, as above its acoustic resonances, so the part that a piezoelectric strain adds is left out.", "An assumed error of 0.06 eV/Å² in the force constants could change the largest r by about 0.47 pm/V.", "The product n³r is largest for about the same light and field as r.", "The ratio of n³r to the clamped permittivity along the field is largest for about the same light and field as r."]}, "run_times": {"this_property": ["r²SCAN DFPT Raman tensors and χ⁽²⁾ with their ground state (28 atoms, 3×3×3 k-mesh, further k-points of its own for the field's response): 4.3 min on 16 vCPUs (AMD EPYC).", "r²SCAN+rVV10 finite-difference Γ-point phonons with their ground state (28 atoms, 3×3×3 k-mesh): 7.5 min on 16 vCPUs (AMD EPYC).", "r²SCAN DFPT permittivity and Born charges with their ground state (28 atoms, 3×3×3 k-mesh, further k-points of its own for the field's response): 4 s on one H100 GPU.", "Together these used 3.1 vCPU-hours and 4 s of an H100."]}}